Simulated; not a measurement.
{"formula": "Tl2HfI2Br4", "space_group": "C2/m", "property": "band gap", "method": {"name": "HSE06, without phonons or spin–orbit coupling, but for the values that name the coupling", "program": "dft", "known_error": "In our tests on ten halides of Tl or Pb, HSE06 without spin–orbit coupling missed the measured gap by 0.3 eV on average, either way."}, "notes": ["HSE06's band edges were sought on its k-mesh, at points where the ground state's bands lie at or near their edges, and where its own levels pointed to a narrower gap. So a place that symmetry doesn't fix is usually taken from those bands, and is only rough.", "The change that spin–orbit coupling makes to the gap is from HSE06 made self-consistent with it.", "In our tests on five halides of Tl or Pb, HSE06's gap with the coupling was 0.4 to 1.0 eV narrower than the measured one.", "Coordinates of k are in the reciprocal axes of the conventional cell."], "values": {"band_gap_eV": 3.51, "gap_type": "indirect", "valence_top_at": "near k = (0.24, 0.24, −0.26)", "conduction_bottom_at": "Γ", "least_direct_gap_eV": 3.58, "least_direct_gap_at": "near k = (0.2, 0.2, −0.2)", "band_gap_with_spin_orbit_eV": 3.34, "least_direct_gap_with_spin_orbit_eV": 3.43}, "structure": {"cell": {"a": 13.527, "b": 7.357, "c": 7.436, "beta": 123.75}, "sites": [["Tl", "4i", 0.2469, 0, 0.7918], ["Hf", "2a", 0, 0, 0], ["I", "4i", 0.25, 0, 0.3213], ["Br", "8j", 0.0311, 0.2478, 0.7875]], "relaxed_in": "r²SCAN+rVV10", "starting_structure": "a calculated one from the Alexandria database"}, "ground_state": {"method": "r²SCAN+rVV10", "program": "dft", "energy_above_hull_meV_per_atom": 9, "band_gap_eV": 2.89, "band_gap_with_spin_orbit_eV": 2.72, "magnetic_order": "none"}, "notes_on_the_results": {"notes": ["At their nearest, the two edges' k-points lie 0.30 Å⁻¹ apart."]}, "run_times": {"this_property": ["HSE06 single point with band energies, 2 runs (9 atoms): 12 s (16 k-points, bands at 3 k-points) and 19 s (3×3×3 k-mesh, bands at 7 k-points) on 16 vCPUs (Intel Xeon).", "HSE06+SOC single point with band energies (9 atoms, 16 k-points, bands at 3 k-points): 82 s on 16 vCPUs (AMD EPYC).", "Together these used 30 vCPU-minutes."]}}